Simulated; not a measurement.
{"formula": "CuInHfTe3", "space_group": "Pnma", "property": "relaxed structure and formation energy", "method": {"name": "r²SCAN+rVV10", "program": "dft"}, "notes": ["A learned potential took the relaxation's first steps, and DFT finished it. No distortion of lower symmetry was looked for, except any that an order of spins or orbitals brings, so the crystal may be unstable against one.", "The values with spin–orbit coupling rest on a further run, with no atom moved. All the others leave it out.", "The hull is built from a list of measured and predicted phases of these elements, in the same method. Most of those were relaxed by a learned potential and then loosely by DFT, which in a few left the potential's cell as it was.", "In our tests the cohesive energies of 22 transition metals missed by 0.4 eV per atom on average, and a compound carries its elements' errors in proportion.", "A label such as Te1 counts that element's sites, in the structure's order.", "Our list of phases has no other structure of this formula, so none was compared.", "Its band edges weren't searched for again with spin–orbit coupling, so its gap with that may be too wide. Its two gaps alone don't show whether spin–orbit coupling has inverted the bands.", "r²SCAN+rVV10 puts Cu's and Ag's filled d levels too high, so such a compound's gap is typically 0.6 to 1.1 eV too narrow, and can close."], "caution": "Some of these results are doubtful; see the notes after them.", "values": {"formation_energy_eV_per_atom": -0.562, "energy_above_hull_meV_per_atom": 74, "cohesive_energy_eV_per_atom": 4.06, "band_gap_eV": 0.05, "gap_is_direct": true, "least_direct_gap_eV": 0.05, "density_g_per_cm3": 7.35, "volume_Å3_per_atom": 27.87, "magnetic_order": "none", "formation_energy_with_spin_orbit_eV_per_atom": -0.553, "band_gap_with_spin_orbit_eV": 0.06, "least_direct_gap_with_spin_orbit_eV": 0.06, "dimensions_of_bonding": 3, "is_polar": false, "nearest_neighbours_Å": {"Cu–Te": 2.63, "Hf–Te": 2.79, "In–Te": 3.29}, "neighbours": {"Cu": "4 Te (1 at 2.63, 2 at 2.64 and 1 at 2.66 Å), 2 Cu at 2.87 Å and 2 Hf at 3.19 Å [CuTe₄ tetrahedron, angles 100 to 114°]", "In": "7 Te at 3.29 to 3.61 Å", "Hf": "6 Te at 2.79 to 2.95 Å and 2 Cu at 3.19 Å [HfTe₆ octahedron, angles 81 to 102°]", "Te1": "3 Cu (2 at 2.64 and 1 at 2.66 Å), 1 Hf at 2.79 Å and 2 In at 3.33 Å", "Te2": "1 Cu at 2.63 Å, 2 Hf at 2.88 Å and 3 In (2 at 3.41 and 1 at 3.61 Å)", "Te3": "3 Hf (2 at 2.92 and 1 at 2.95 Å) and 2 In at 3.29 Å"}, "shortest_distances_of_other_pairs_Å": {"Cu–In": 3.96}, "lowest_mixture_of_other_formulas": [{"formula": "HfTe2", "space_group": "P-3m1", "share_of_atoms": 0.5, "formation_energy_eV_per_atom": -0.981, "structure_is_from": "the Materials Project"}, {"formula": "InTe", "space_group": "R3m", "share_of_atoms": 0.333, "formation_energy_eV_per_atom": -0.439, "structure_is_by_analogy": true}, {"formula": "Cu", "share_of_atoms": 0.167}], "energy_above_that_mixture_meV_per_atom": 74}, "structure": {"cell": {"a": 15.129, "b": 4.064, "c": 10.877}, "sites": [["Cu", "4c", 0.0101, 0.25, 0.0923], ["In", "4c", 0.2645, 0.25, 0.5344], ["Hf", "4c", 0.4842, 0.25, 0.8185], ["Te", "4c", 0.0995, 0.25, 0.8817], ["Te", "4c", 0.1416, 0.25, 0.2501], ["Te", "4c", 0.4048, 0.25, 0.0659]], "relaxed_in": "r²SCAN+rVV10", "before_relaxation": {"source": "a calculated one from the Open Quantum Materials Database", "space_group": "Pnma", "cell": {"a": 15.432, "b": 4.079, "c": 10.955}, "sites": [["Cu", "4c", 0.0105, 0.25, 0.095], ["In", "4c", 0.2641, 0.25, 0.5387], ["Hf", "4c", 0.4847, 0.25, 0.8167], ["Te", "4c", 0.0988, 0.25, 0.8821], ["Te", "4c", 0.1407, 0.25, 0.2526], ["Te", "4c", 0.4071, 0.25, 0.0649]]}}, "notes_on_the_results": {"notes": ["With a gap as narrow as this crystal's, r²SCAN+rVV10 can put the wrong valley lowest, as it does in Ge.", "Through its 4 Te, Cu shares edges with 2 Cu, 3 In and 2 Hf, and corners with 2 Cu (Cu–Te–Cu 101°), 3 In and 1 Hf. Through its 7 Te, In shares faces with 2 In, edges with 3 Cu and 4 Hf, and corners with 3 Cu, 4 In and 6 Hf. Through its 6 Te, Hf shares edges with 2 Cu, 4 In and 4 Hf, and corners with 1 Cu and 6 In.", "The formation energy is relative to fcc Cu, fcc In, hcp Hf and trigonal Te.", "No lower state came from starting with parallel spins.", "The band gap is direct, at Γ."], "on_the_method": {"known_error": "On compounds with a large volume per atom in our tests, it missed measured formation enthalpies by 0.06 eV per atom and volumes by 1.7% on average. Its competing phases and elements may have used any of our builds. Put on one zero, their energies agreed within 0.13 meV per atom in nine of ten, but about one magnetic run in fifty ended in another state."}}, "run_times": {"relaxation_and_ground_state": ["The learned potential PET-MAD, first guess at the structure, which DFT may not use (24 atoms): 12 s on 4 vCPUs (AMD EPYC).", "r²SCAN+rVV10 single point, 5 runs (24 atoms): from 13 s (60 k-points, light settings) to 44 s (60 k-points, spin-polarised, light settings) on 16 vCPUs (Intel Xeon), summing to 2.3 min.", "r²SCAN+rVV10 relaxation, 3 runs (24 atoms): from 48 s (60 k-points, 5 steps) to 63 s (144 k-points, 2 steps) on 16 vCPUs (Intel Xeon), summing to 2.7 min.", "r²SCAN+rVV10 single point with band energies, 3 runs (24 atoms, 72 k-points): from 27 s (bands at 4 k-points) to 1.7 min (bands at 92 k-points) on 16 vCPUs (Intel Xeon), summing to 2.7 min.", "r²SCAN+rVV10+SOC single point with band energies (24 atoms, 48 k-points, bands at 14 k-points): 84 s on 16 vCPUs (Intel Xeon).", "Together these used 2.4 vCPU-hours."]}}